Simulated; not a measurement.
{"material": "amorphous La₃₅Al₃₃Hf₃₂ oxide", "nominal_atomic_percent": {"Al": 12.41, "Hf": 12.03, "La": 13.16, "O": 62.41}, "how_its_cells_were_made": "The learned potential PET-MAD-S 1.6 cooled 6 melts of about 102 atoms (starting temperature 4000 to 4500 K) at 88 to 99 K/ps, with its pressure corrected to DFT's, to 45% of their starting temperature, and then to 300 K in a few ps. VASP, in r²SCAN+rVV10 without spin, then relaxed each glass's atoms and volume at 0 K. Springs kept the hot anions from pairing. So fast a quench leaves more disorder than a real glass has, and the composition may really crystallise or unmix.", "cell": "Number 6 of 6. One cell's values scatter about the glass's.", "atoms_in_the_cell": {"Al": 13, "Hf": 12, "La": 13, "O": 63}, "structure": {"method": "A learned potential's quench, last relaxed in r²SCAN+rVV10 by our DFT code.", "cubic_cell_side_angstrom": 10.944, "positions_angstrom": {"Al": [[0.34, 2.2, 0.9], [1.92, 4.46, 9.61], [0.3, 8.47, 5.5], [2.02, 8.51, 2.03], [2.59, 7.29, 6.83], [1.36, 0.57, 3.01], [10.2, 3.88, 4.46], [0.84, 8.88, 8.28], [7.31, 4.51, 5.23], [3.96, 2.25, 8.75], [0.85, 6.7, 3.87], [7.49, 3.19, 8.36], [4.86, 7.11, 1.9]], "Hf": [[8.83, 4.25, 0.02], [6.74, 0.5, 10.06], [5.02, 4.36, 3.75], [6.36, 9.67, 2.47], [10.15, 1.11, 5.3], [1.95, 0.27, 6.96], [4.89, 9.65, 7.94], [3.54, 7.14, 10.1], [5.42, 3.83, 0.1], [9.49, 9.41, 3.25], [4.98, 4.94, 7.73], [10.31, 10.16, 0.26]], "La": [[10.86, 2.17, 8.83], [8.39, 6.43, 2.6], [6.12, 1.24, 5.95], [8.6, 9.74, 7.54], [2.0, 3.97, 6.09], [6.94, 7.19, 9.97], [9.55, 5.76, 7.43], [6.27, 7.58, 5.48], [7.56, 2.01, 2.37], [3.2, 10.79, 10.92], [0.04, 6.97, 10.93], [2.19, 4.5, 2.05], [3.59, 9.78, 4.5]], "O": [[10.0, 5.26, 1.26], [10.79, 10.8, 2.38], [6.98, 2.42, 0.0], [8.96, 5.06, 4.8], [4.87, 2.91, 7.35], [4.99, 8.32, 3.37], [4.86, 5.94, 0.29], [4.78, 0.53, 8.91], [9.03, 6.07, 9.8], [5.65, 5.17, 5.84], [7.26, 4.86, 0.98], [9.55, 8.49, 1.39], [1.68, 9.18, 6.47], [3.92, 0.06, 6.52], [4.1, 8.23, 6.5], [1.31, 6.75, 2.15], [2.09, 5.82, 10.7], [5.6, 0.06, 3.79], [6.38, 9.75, 6.54], [1.28, 6.76, 5.66], [9.58, 2.57, 0.89], [1.97, 7.5, 8.56], [8.36, 0.68, 5.84], [6.68, 9.51, 9.11], [2.62, 10.43, 2.36], [10.25, 9.95, 5.04], [9.59, 2.39, 3.76], [2.31, 2.04, 7.96], [4.06, 9.01, 9.69], [10.81, 0.56, 7.19], [3.62, 4.19, 9.19], [4.03, 5.84, 2.85], [10.46, 8.18, 7.13], [10.72, 3.07, 5.99], [1.86, 10.33, 8.72], [6.68, 5.69, 3.81], [3.29, 3.61, 4.26], [3.53, 8.04, 1.12], [7.78, 7.27, 7.34], [1.13, 3.38, 10.78], [5.79, 10.74, 0.8], [0.65, 4.84, 3.93], [8.13, 10.74, 2.46], [10.45, 9.04, 9.51], [1.38, 2.17, 2.28], [1.63, 8.5, 3.82], [10.23, 7.55, 4.12], [7.7, 8.56, 3.76], [5.14, 3.39, 2.02], [3.27, 5.65, 6.95], [4.17, 2.25, 10.56], [0.75, 4.52, 8.31], [6.48, 7.8, 1.35], [1.43, 0.71, 4.82], [7.75, 4.0, 6.85], [8.69, 0.02, 10.28], [6.64, 3.08, 4.38], [7.24, 1.47, 8.27], [6.44, 4.39, 9.22], [0.58, 0.8, 10.8], [5.02, 6.77, 8.71], [1.19, 9.05, 0.55], [9.06, 3.52, 9.05]]}}, "density": {"method": "The volume that VASP's r²SCAN+rVV10 gave after the learned potential's quench.", "known_error": "It was 4% from the measured density (root mean square) in 45 oxide glasses and dense films.", "g_per_cm3": 6.72}, "thermal_conductivity": {"method": "Calculated by the harmonic theory of Allen and Feldman, in r²SCAN+rVV10 without spin, by our plane-wave PAW DFT code. That relaxed the cell's atoms again at its volume, to 0.003 eV/Å, and found its force constants by perturbation theory, at 500 eV and Γ. They were interpolated to 4×4×4 wavevectors, with the long-ranged forces of the Born charges. A mode's diffusivity sums its couplings to the others by the heat flux, and we gave that sum's delta function a Gaussian's standard deviation of 1.1 meV, which is four spacings of the lower half of the modes. The modes have Bose–Einstein statistics, and the structure is frozen at every temperature. Anharmonicity, the long free paths of sound waves, any electrons' heat and a film's interfaces are left out.", "known_error": "It usually reads low, and it failed its check on films. For about 55 bulk oxide glasses at room temperature, it gave a median 0.8 of the measured value, and 0.65 to 1.1 for eight in ten. About a quarter of those were measured as diffusivities, which we multiplied by our own heat capacities. For 19 oxide and nitride films the median was 0.8 too, but that range was 0.5 to 1.6, and it predicted the changes between one laboratory's films no better than assuming none. In–Zn and In–Ga–Zn oxides read 0.45 to 0.75, and no oxide of Hf or Zr could be checked. Other temperatures are nearly unchecked, and the cold values can be much lower still, as Si₃N₄'s was at 100 K.", "at_300_k_w_per_m_k": 0.793, "along_x_y_and_z_at_300_k_w_per_m_k": [0.769, 0.782, 0.827], "by_temperature_w_per_m_k": {"100 K": 0.382, "150 K": 0.535, "200 K": 0.65, "250 K": 0.733, "300 K": 0.793, "400 K": 0.867, "500 K": 0.909, "600 K": 0.933}}, "dielectric_response": {"method": "Perturbation theory in r²SCAN+rVV10 by our DFT code, on a shifted 2×2×2 mesh, with the ions' part from the harmonic modes at Γ. One soft mode can dominate that part in a cell.", "known_error": "These weren't themselves checked against measurements. In 356 oxide cells both constants were a median 2% above those of a method in VASP, whose static constant erred by about 25% against measured oxides. That one was 1.6 to 1.8 times too high for five of nine films with much La or Zr, and only 0.4 to 0.6 of the four highest measured constants, those of Nb₂O₅, SrTa₂O₆, LaLuO₃ and a bismuth borate.", "electronic_dielectric_constant": 3.96, "static_dielectric_constant": 22.1, "mean_born_charges_e": {"Al": 2.88, "Hf": 4.78, "La": 4.17, "O": -2.37}}, "run_times": ["r²SCAN+rVV10 relaxation, perturbation theory with a field and Allen–Feldman sums in our DFT code (101 atoms): 663 s on 16 vCPUs (AMD EPYC)."]}